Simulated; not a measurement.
{"formula": "C2H4N3O4PZn", "space_group": "Pca2_1", "property": "spin–orbit splittings at the band edges", "method": {"name": "r²SCAN with spin–orbit coupling", "program": "dft", "known_error": "In our tests on 11 semiconductors with no atom heavier than tellurium, r²SCAN's split-off energies were typically 5% under the measured ones (in Carrier and Wei, arXiv:cond-mat/0403409), while its gaps are usually too narrow, and its spin splittings have had only one test against measurement (Sakano et al., arXiv:1205.3005)."}, "notes": ["The bands, and so the gap, were made self-consistent with spin–orbit coupling, with no atom moved.", "Coordinates of k are in the reciprocal axes of the conventional cell.", "The remaining notes are on the crystal's structure and ground state.", "The gap in r²SCAN+rVV10 is typically 20 to 30% too narrow, by our tests."], "values": {"r²SCAN_gap_without_the_coupling_eV": 5.76, "r²SCAN_gap_with_the_coupling_eV": 5.76, "valence_top_at": "near k = (0, 0, 0.33)", "conduction_bottom_at": "Γ", "valence_spin_splitting_meV": 0, "conduction_spin_splitting_meV": 0, "conduction_spin_splitting_coefficient_α_eV_Å": "under 0.05"}, "structure": {"cell": {"a": 8.467, "b": 8.387, "c": 8.796}, "sites": [["Zn", "4a", 0.1727, 0.1746, 0], ["C", "4a", 0.0707, 0.471, 0.1713], ["C", "4a", 0.1818, 0.6489, 0.0307], ["P", "4a", 0.0441, 0.0384, 0.2986], ["O", "4a", 0.0127, 0.1278, 0.8469], ["O", "4a", 0.1005, 0.8591, 0.7427], ["O", "4a", 0.1182, 0.1335, 0.426], ["O", "4a", 0.1567, 0.0164, 0.1621], ["N", "4a", 0.0898, 0.6288, 0.1555], ["N", "4a", 0.1473, 0.3982, 0.0609], ["N", "4a", 0.2187, 0.5114, 0.9703], ["H", "4a", 0.0032, 0.4138, 0.2597], ["H", "4a", 0.0465, 0.7176, 0.2256], ["H", "4a", 0.1913, 0.9246, 0.7022], ["H", "4a", 0.2173, 0.7633, 0.9873]], "relaxed_in": "r²SCAN+rVV10", "starting_structure": "a measured one from the Crystallography Open Database"}, "ground_state": {"method": "r²SCAN+rVV10", "program": "dft", "energy_above_hull_meV_per_atom": 133, "magnetic_order": "none"}, "notes_on_the_results": {"notes": ["Without the coupling, neither edge is a threefold level that lies clear of the other bands, so no split-off energy is given.", "Spins at the valence edge: the band's two branches lie within 1 meV of each other. The edge lies 0.119 Å⁻¹ from the zone-boundary point k = (0, 0, 0.5), where time reversal makes them meet, and 7.5 meV higher than the band there. That is more than the splitting, so the edge has been moved by something else, and no linear coefficient describes it.", "Spins at the conduction edge: the band's two branches lie within 1 meV of each other. Near Γ they have no splitting that is linear in k, or one with a coefficient under 0.05 eV Å."]}, "run_times": {"this_property": ["r²SCAN single point, 2 runs (60 atoms): 14 s (3×3×3 k-mesh) and 27 s (72 k-points) on 16 vCPUs (AMD EPYC).", "r²SCAN single point with band energies, 2 runs (60 atoms, 3×3×3 k-mesh): 21 s (bands at 15 k-points) and 38 s (bands at 43 k-points) on 16 vCPUs (AMD EPYC).", "r²SCAN+SOC single point with band energies (60 atoms, 3×3×3 k-mesh, with a search for the band edges over many further k-points): 4.0 min on 16 vCPUs (AMD EPYC).", "Together these used 90 vCPU-minutes."]}}